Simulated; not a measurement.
{"formula": "KNbSi2O7", "space_group": "P4bm", "property": "refractive index and optical absorption", "method": {"name": "r²SCAN by independent particles, moved to HSE06's gap, without excitons, local fields, phonons or spin–orbit coupling", "program": "dft", "known_error": "In our tests on 54 crystals with direct gaps over 1.2 eV, it missed the refractive index measured below the gap by 3% on average, while Abbe numbers were about a quarter too high, and absorption near the edge was often only half the measured."}, "notes": ["The onsets share the error of HSE06's gap. In our tests on 35 oxides of early transition metals to which it gave over 4 eV, HSE06's gap was always wider than the measured one, mostly an edge of absorption, by 1.0 eV on average.", "The remaining notes are on the crystal's structure and ground state.", "In a wide-gap oxide of Ti, V, Nb, Ta, Mo or W, the gap in r²SCAN is typically 0 to 15% below the measured edge of absorption, by our tests."], "structure": {"cell": {"a": 8.78, "c": 8.119}, "sites": [["K", "4c", 0.1787, 0.6787, 0], ["Nb", "2a", 0, 0, 0.2254], ["Nb", "2a", 0, 0, 0.7291], ["Si", "4c", 0.3765, 0.8765, 0.3087], ["Si", "4c", 0.3763, 0.8763, 0.7025], ["O", "2a", 0, 0, 0.0058], ["O", "2a", 0, 0, 0.5096], ["O", "2b", 0.5, 0, 0.2362], ["O", "2b", 0.5, 0, 0.7749], ["O", "4c", 0.3814, 0.8814, 0.5056], ["O", "8d", 0.0767, 0.212, 0.2392], ["O", "8d", 0.0762, 0.2114, 0.7715]], "relaxed_in": "r²SCAN", "starting_structure": "a measured one from the Crystallography Open Database"}, "values": {"refractive_index_at_long_wavelengths": 1.72, "electronic_permittivity": 2.95, "refractive_index_at_589_nm": 1.74, "refractive_index_at_589_nm_by_polarisation": {"across c": 1.73, "along c": 1.78}, "birefringence_at_long_wavelengths": 0.053, "birefringence_at_589_nm": 0.056, "abbe_number": 37, "onset_of_direct_absorption_at_1_per_μm_eV": 5.55, "onset_above_band_gap_eV": 0.28, "onset_of_direct_absorption_at_10_per_μm_eV": 5.7, "direct_absorption_at_589_nm_per_μm": 0, "efficiency_of_an_ideal_solar_cell_0.5_μm_thick_by_direct_absorption_percent": 0.0}, "ground_state": {"method": "r²SCAN", "program": "dft", "energy_above_hull_meV_per_atom": 0, "magnetic_order": "none"}, "notes_on_the_results": {"notes": ["Every transition is moved up by 1.15 eV, which makes the least direct gap 5.31 eV, as in HSE06. The band gap in HSE06 is 5.27 eV, and without phonons nothing is absorbed between the two.", "The transition across r²SCAN's least direct gap, at Γ, is forbidden or nearly so: its Kane energy 2|p|²/m is under 0.01 eV. The first transition at that point whose mean Kane energy is 1 eV or more lies 0.44 eV higher.", "The polarisations' onsets lie close together: their spread, from where one reaches 1 per μm to where all do, is 0.06 eV.", "Up to 12 eV, the mean ε₂, smoothed by 0.1 eV, has peaks of 2.4 at 5.9 eV, 5.2 at 6.6 eV and 2.2 at 9.1 eV."]}, "run_times": {"this_property": ["HSE06 single point with band energies (44 atoms, 3×3×3 k-mesh, bands at 6 k-points): 49 s on 32 vCPUs (AMD EPYC).", "r²SCAN single point with independent-particle optics (44 atoms, 36 k-points, 297 bands, k·p interpolation between the k-points): 4.3 min on 4 vCPUs (AMD EPYC).", "r²SCAN single point with independent-particle optics (44 atoms, 36 k-points, 1 k-point for the optics, 96 empty bands): 34 s on 16 vCPUs (AMD EPYC).", "Together these used 53 vCPU-minutes."]}}